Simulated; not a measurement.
{"material": "amorphous Ca₀.₇Si₀.₃O₁.₃ on InP", "family": "amorphous insulators on silicon, germanium and other cubic channels", "design": {"channel": "InP", "host": "Ca", "guest": "Si", "share": 0.3, "nitrogen": 0}, "what": "one periodic stack of amorphous Ca₀.₇Si₀.₃O₁.₃ and InP(001), with two interfaces", "formula": "Ca47In48O99P40Si20", "method": "A stack is periodic, with two abrupt interfaces on InP(001), and has no native oxide, interlayer, hydrogen or fixed charge. Both of the channel's faces end in In. The insulator has just enough extra anions to take the electrons of the faces' cut bonds. The insulator was melted and quenched between the faces by the learned potential PET-MAD, with every mass set to 25 u, under restraints that keep the channel whole, its back bonds free of anions, the anions apart and the film unpolarised. Then r²SCAN relaxed it for up to about eight steps at one k-point, with the channel's inner planes held, and lined up the two sides by the potentials at their atoms. The insulator's edges are medians over 6 cells of the glass alone, which PET-MAD quenched and r²SCAN relaxed. They are from PBE0 with 1/ε∞ of exact exchange, in one snapshot of PET-MAD's zero-point and 300 K vibrations. The channel's edges are HSE06's at r²SCAN's lattice, with the valence edge raised as spin–orbit coupling raises r²SCAN's. The code is our DFT code, but for the channel's lattice and spin–orbit shift and the glass's ε∞, which are VASP's.", "check_against_measurements": {"summary": "This method failed its check, against internal photoemission from one group on 12 channels and photoemission from seven groups on silicon. Between channels, a change in the insulator's conduction edge over the channel's valence edge was 0.68 eV off (root mean square), where 0.5 was allowed and predicting no change gives 0.70. A change of insulator was 0.69 eV off for electrons, against 0.64, and 0.87 for holes, against 0.92. Without silica, both were about twice as far off as predicting no change. Against internal photoemission, the conduction edges of insulators other than silica lay 0.5 eV too low on silicon, on average, and 0.5 eV too high on germanium. Barriers for holes were 0.7 eV too high on average, and Al₂O₃'s and HfO₂'s on silicon 0.9 to 2.3 eV too high. Nine of the alloy channels weren't compared, SiGe among them. The channel's gap, which the barrier for electrons subtracts, is unchecked, as are the density, the permittivity and the bonds.", "properties": {}}, "caveats": ["The potential feels no long-range field, and it sets where the ions near the interface end up, and so the interface's dipole. Melting eight pairs again in r²SCAN moved their mean barriers by up to 0.7 eV, and the standard errors leave that out.", "A stack has a gap if r²SCAN gives it over 0.3 eV at its one k-point. The others are averaged in, and the mean is unsound if they are the majority.", "By our own rule, a cell is partly crystallised if its cations' strongest Bragg peak is over half a perfect crystal's. Glassy ones have 0.15 to 0.4 of it, and some lie between.", "The hybrid's gaps of these glasses can miss those of real films by about 2 eV either way. Silica's is 9.9 eV against a measured 8.9 (Afanas'ev and Stesmans, 2000)."], "this_stack": {"electron_barrier_ev": 2.765, "hole_barrier_ev": 2.242, "r2scan_gap_at_one_k_point_ev": 1.513}, "mean_of_all_stacks": {"electron_barrier_ev": 2.895, "hole_barrier_ev": 2.113, "percent_with_a_gap": 90.0}, "partly_crystallised": false, "strongest_bragg_peak_of_the_cations": 0.246, "mean_atom_of_the_channel_faces": {"bonds_to_insulator_anions": 2.188, "bonds_to_insulator_cations": 0.188, "bonds_along_the_face": 0.0, "share_with_under_four_bonds": 0.062}, "largest_force_left_ev_angstrom": 0.306, "quench_ps": 13.8, "structure_from_learned_potential": {"lattice_angstrom": [[11.81, 0.0, 0.0], [0.0, 11.81, 0.0], [0.0, 0.0, 34.606]], "sites_fractional": [["In", 0.9775, 0.9904, 0.4328], ["In", 0.2745, 0.2576, 0.4241], ["In", 0.001, 0.4974, 0.4262], ["In", 0.2294, 0.7551, 0.4447], ["In", 0.4734, 0.9651, 0.4264], ["In", 0.7933, 0.2756, 0.4346], ["In", 0.4925, 0.4915, 0.4221], ["In", 0.7402, 0.7749, 0.4264], ["P", 0.1326, 0.3764, 0.3848], ["P", 0.3823, 0.1188, 0.3836], ["P", 0.1228, 0.8748, 0.3901], ["P", 0.3646, 0.6334, 0.3888], ["P", 0.6375, 0.3685, 0.3879], ["P", 0.8779, 0.1304, 0.3872], ["P", 0.6148, 0.8773, 0.3796], ["P", 0.8642, 0.625, 0.3876], ["In", 0.0037, 0.2512, 0.3422], ["In", 0.2447, 0.995, 0.3431], ["In", 0.9982, 0.7505, 0.3448], ["In", 0.2539, 0.5057, 0.342], ["In", 0.5064, 0.2502, 0.3421], ["In", 0.7521, 0.0054, 0.3418], ["In", 0.4916, 0.7422, 0.341], ["In", 0.7495, 0.5002, 0.3422], ["P", 0.125, 0.125, 0.2986], ["P", 0.375, 0.375, 0.2986], ["P", 0.125, 0.625, 0.2986], ["P", 0.375, 0.875, 0.2986], ["P", 0.625, 0.125, 0.2986], ["P", 0.875, 0.375, 0.2986], ["P", 0.625, 0.625, 0.2986], ["P", 0.875, 0.875, 0.2986], ["In", 0.0, 0.0, 0.256], ["In", 0.25, 0.25, 0.256], ["In", 0.0, 0.5, 0.256], ["In", 0.25, 0.75, 0.256], ["In", 0.5, 0.0, 0.256], ["In", 0.75, 0.25, 0.256], ["In", 0.5, 0.5, 0.256], ["In", 0.75, 0.75, 0.256], ["P", 0.125, 0.375, 0.2133], ["P", 0.375, 0.125, 0.2133], ["P", 0.125, 0.875, 0.2133], ["P", 0.375, 0.625, 0.2133], ["P", 0.625, 0.375, 0.2133], ["P", 0.875, 0.125, 0.2133], ["P", 0.625, 0.875, 0.2133], ["P", 0.875, 0.625, 0.2133], ["In", 0.0, 0.25, 0.1706], ["In", 0.25, 0.0, 0.1706], ["In", 0.0, 0.75, 0.1706], ["In", 0.25, 0.5, 0.1706], ["In", 0.5, 0.25, 0.1706], ["In", 0.75, 0.0, 0.1706], ["In", 0.5, 0.75, 0.1706], ["In", 0.75, 0.5, 0.1706], ["P", 0.125, 0.125, 0.128], ["P", 0.375, 0.375, 0.128], ["P", 0.125, 0.625, 0.128], ["P", 0.375, 0.875, 0.128], ["P", 0.625, 0.125, 0.128], ["P", 0.875, 0.375, 0.128], ["P", 0.625, 0.625, 0.128], ["P", 0.875, 0.875, 0.128], ["In", 0.9981, 0.003, 0.0851], ["In", 0.258, 0.2455, 0.0871], ["In", 0.9963, 0.5068, 0.0872], ["In", 0.2537, 0.7481, 0.0817], ["In", 0.5024, 0.9981, 0.085], ["In", 0.7625, 0.2385, 0.0871], ["In", 0.5011, 0.5017, 0.0802], ["In", 0.7483, 0.7492, 0.0858], ["P", 0.138, 0.3866, 0.0517], ["P", 0.3849, 0.1276, 0.0403], ["P", 0.118, 0.8769, 0.0409], ["P", 0.3856, 0.6465, 0.0322], ["P", 0.6375, 0.3566, 0.0462], ["P", 0.8972, 0.1425, 0.0401], ["P", 0.6392, 0.8858, 0.0418], ["P", 0.8751, 0.6304, 0.0422], ["In", 0.0302, 0.2942, 0.998], ["In", 0.2256, 0.0334, 0.0053], ["In", 0.9747, 0.7753, 0.9969], ["In", 0.2691, 0.4777, 0.002], ["In", 0.542, 0.2179, 0.9975], ["In", 0.7758, 0.0088, 0.0012], ["In", 0.5211, 0.8023, 0.9875], ["In", 0.7685, 0.4783, 0.0058], ["Si", 0.3216, 0.4012, 0.6135], ["O", 0.1307, 0.9697, 0.8769], ["O", 0.9496, 0.0451, 0.8433], ["O", 0.6249, 0.5308, 0.9747], ["Ca", 0.7527, 0.5202, 0.8467], ["O", 0.2989, 0.6394, 0.4885], ["O", 0.0085, 0.0626, 0.7582], ["O", 0.5807, 0.6395, 0.5411], ["Ca", 0.4628, 0.7368, 0.4959], ["Si", 0.6777, 0.7495, 0.8145], ["O", 0.3625, 0.1106, 0.7176], ["O", 0.5678, 0.0057, 0.7272], ["Si", 0.6193, 0.6875, 0.6687], ["Ca", 0.5307, 0.9721, 0.6577], ["Si", 0.9835, 0.7386, 0.5862], ["Ca", 0.2754, 0.1476, 0.6527], ["Ca", 0.5777, 0.8118, 0.7394], ["O", 0.9777, 0.5049, 0.8077], ["O", 0.5157, 0.7795, 0.6749], ["Si", 0.094, 0.7693, 0.7024], ["O", 0.1806, 0.2502, 0.6999], ["Ca", 0.9217, 0.3083, 0.6257], ["O", 0.1217, 0.7221, 0.5866], ["Si", 0.1401, 0.3815, 0.7057], ["O", 0.5281, 0.4221, 0.5171], ["O", 0.1668, 0.8298, 0.7384], ["O", 0.5622, 0.5684, 0.684], ["O", 0.5846, 0.3074, 0.7143], ["O", 0.1221, 0.1538, 0.9756], ["Ca", 0.8406, 0.8378, 0.6507], ["O", 0.6688, 0.1128, 0.9672], ["O", 0.6905, 0.9488, 0.6164], ["Ca", 0.2066, 0.9897, 0.4945], ["Si", 0.2878, 0.8212, 0.7623], ["O", 0.1498, 0.407, 0.9629], ["O", 0.1455, 0.4051, 0.5268], ["Si", 0.9899, 0.6192, 0.8337], ["O", 0.3457, 0.1167, 0.9162], ["O", 0.969, 0.6805, 0.9488], ["O", 0.3869, 0.8976, 0.7403], ["O", 0.9475, 0.8728, 0.5861], ["O", 0.5754, 0.5773, 0.468], ["O", 0.221, 0.9948, 0.558], ["O", 0.0051, 0.448, 0.5846], ["Ca", 0.457, 0.6137, 0.8096], ["Ca", 0.9271, 0.5009, 0.5166], ["O", 0.6588, 0.0672, 0.8642], ["Si", 0.9058, 0.1535, 0.766], ["O", 0.0559, 0.1749, 0.8938], ["O", 0.1695, 0.4489, 0.8818], ["Si", 0.0746, 0.0833, 0.858], ["O", 0.7481, 0.8416, 0.787], ["O", 0.9353, 0.2508, 0.7984], ["Ca", 0.2169, 0.8893, 0.6171], ["O", 0.4465, 0.9563, 0.9628], ["Ca", 0.3918, 0.3148, 0.7185], ["Si", 0.5064, 0.3486, 0.558], ["Ca", 0.1656, 0.5722, 0.7602], ["O", 0.4926, 0.218, 0.545], ["O", 0.6835, 0.6292, 0.79], ["Si", 0.6149, 0.9342, 0.5003], ["Ca", 0.5943, 0.9827, 0.9161], ["Ca", 0.6063, 0.3395, 0.6505], ["O", 0.332, 0.6897, 0.7584], ["O", 0.3848, 0.9122, 0.8912], ["O", 0.9334, 0.6746, 0.6249], ["O", 0.7413, 0.5003, 0.5216], ["Si", 0.3478, 0.9831, 0.9296], ["O", 0.2291, 0.9475, 0.9515], ["O", 0.8817, 0.2163, 0.7249], ["Ca", 0.118, 0.5736, 0.6329], ["O", 0.9827, 0.0559, 0.4926], ["Si", 0.3659, 0.368, 0.8049], ["O", 0.3968, 0.3634, 0.4512], ["O", 0.3976, 0.3026, 0.8445], ["O", 0.1195, 0.0478, 0.6395], ["Ca", 0.018, 0.5117, 0.927], ["Ca", 0.8469, 0.6812, 0.7526], ["O", 0.2928, 0.2865, 0.7777], ["Ca", 0.9145, 0.3926, 0.7534], ["O", 0.0976, 0.392, 0.7509], ["O", 0.4539, 0.5022, 0.9265], ["Si", 0.5196, 0.4481, 0.9621], ["O", 0.9298, 0.362, 0.4599], ["O", 0.5698, 0.5392, 0.8556], ["O", 0.3043, 0.5302, 0.6266], ["O", 0.8879, 0.3837, 0.9701], ["O", 0.0405, 0.5834, 0.474], ["O", 0.7348, 0.9501, 0.5229], ["O", 0.2482, 0.4719, 0.7059], ["O", 0.4607, 0.435, 0.7799], ["O", 0.8292, 0.0324, 0.6666], ["Ca", 0.1348, 0.6688, 0.5214], ["O", 0.031, 0.6555, 0.7192], ["Ca", 0.5415, 0.3726, 0.8804], ["Ca", 0.5383, 0.2324, 0.4811], ["Ca", 0.1017, 0.3373, 0.818], ["O", 0.6231, 0.8232, 0.4717], ["O", 0.8303, 0.1337, 0.5972], ["Ca", 0.2102, 0.265, 0.9216], ["O", 0.1628, 0.1437, 0.8274], ["O", 0.5216, 0.9, 0.5343], ["O", 0.6202, 0.7914, 0.9379], ["O", 0.3799, 0.3988, 0.5696], ["O", 0.7185, 0.7376, 0.8588], ["O", 0.3789, 0.0013, 0.6249], ["Ca", 0.6281, 0.9991, 0.8068], ["Ca", 0.0453, 0.0529, 0.5814], ["O", 0.723, 0.7337, 0.6975], ["O", 0.6729, 0.6879, 0.6252], ["O", 0.1884, 0.7347, 0.6695], ["O", 0.9368, 0.685, 0.5453], ["Ca", 0.5129, 0.6635, 0.8979], ["O", 0.5984, 0.386, 0.5883], ["Ca", 0.8761, 0.5471, 0.6737], ["O", 0.8871, 0.911, 0.9657], ["O", 0.034, 0.2392, 0.5608], ["Ca", 0.1963, 0.1376, 0.7586], ["O", 0.0384, 0.4204, 0.6756], ["O", 0.7412, 0.3406, 0.8761], ["Ca", 0.9281, 0.8587, 0.5095], ["O", 0.428, 0.3986, 0.9942], ["O", 0.3872, 0.3193, 0.6436], ["Ca", 0.6233, 0.4769, 0.7397], ["O", 0.3307, 0.6338, 0.867], ["O", 0.1156, 0.8264, 0.4868], ["Si", 0.6144, 0.5374, 0.5115], ["Ca", 0.6539, 0.8098, 0.5725], ["Ca", 0.0511, 0.0128, 0.9358], ["O", 0.1952, 0.3434, 0.603], ["Ca", 0.3526, 0.0982, 0.8458], ["Ca", 0.6978, 0.1537, 0.7146], ["Ca", 0.2364, 0.8171, 0.8622], ["O", 0.6495, 0.1464, 0.6482], ["O", 0.8683, 0.8648, 0.4494], ["Si", 0.7511, 0.0695, 0.6294], ["O", 0.5601, 0.0385, 0.4749], ["O", 0.219, 0.1723, 0.4713], ["O", 0.2714, 0.4776, 0.8159], ["O", 0.788, 0.0919, 0.7802], ["Ca", 0.8063, 0.1776, 0.8454], ["O", 0.9556, 0.7292, 0.8089], ["O", 0.1301, 0.6362, 0.8421], ["Ca", 0.0023, 0.0506, 0.6897], ["O", 0.9215, 0.6, 0.8742], ["O", 0.7854, 0.4207, 0.6385], ["O", 0.5475, 0.7954, 0.8091], ["Ca", 0.7245, 0.5287, 0.5899], ["O", 0.9963, 0.8581, 0.6902], ["Ca", 0.8162, 0.7511, 0.9152], ["Ca", 0.0593, 0.2405, 0.4919], ["Ca", 0.757, 0.2762, 0.9353], ["Si", 0.231, 0.5455, 0.8565], ["Si", 0.0993, 0.3598, 0.5681], ["Ca", 0.3596, 0.6259, 0.6817], ["Ca", 0.4063, 0.0439, 0.5637], ["Ca", 0.9293, 0.917, 0.7976], ["O", 0.7228, 0.2259, 0.4848], ["Si", 0.4395, 0.0288, 0.7443], ["O", 0.4481, 0.0656, 0.7891], ["O", 0.8025, 0.5137, 0.7303], ["O", 0.3567, 0.8791, 0.4598], ["O", 0.2665, 0.8737, 0.804], ["Ca", 0.8078, 0.1246, 0.5288], ["O", 0.5765, 0.3245, 0.9478], ["Ca", 0.3198, 0.4554, 0.504]]}, "structure_after_r2scan": {"lattice_angstrom": [[11.81, 0.0, 0.0], [0.0, 11.81, 0.0], [0.0, 0.0, 34.606]], "sites_fractional": [["In", 0.994, 0.9635, 0.4423], ["In", 0.2611, 0.2525, 0.4227], ["In", 0.995, 0.4941, 0.4268], ["In", 0.2317, 0.7566, 0.4369], ["In", 0.4739, 0.9677, 0.4227], ["In", 0.7888, 0.2686, 0.4337], ["In", 0.4859, 0.4845, 0.4218], ["In", 0.7343, 0.7752, 0.4264], ["P", 0.1263, 0.3772, 0.384], ["P", 0.3777, 0.1204, 0.3821], ["P", 0.1183, 0.8719, 0.3861], ["P", 0.365, 0.6292, 0.3873], ["P", 0.634, 0.3654, 0.3877], ["P", 0.8875, 0.1181, 0.3917], ["P", 0.6164, 0.8779, 0.3781], ["P", 0.8607, 0.6245, 0.3883], ["In", 0.998, 0.2452, 0.3435], ["In", 0.243, 0.9939, 0.3419], ["In", 0.9941, 0.746, 0.3436], ["In", 0.251, 0.5026, 0.3415], ["In", 0.5047, 0.2497, 0.3416], ["In", 0.7577, 0.0092, 0.3431], ["In", 0.492, 0.7414, 0.3405], ["In", 0.7479, 0.4988, 0.3424], ["P", 0.125, 0.125, 0.2986], ["P", 0.375, 0.375, 0.2986], ["P", 0.125, 0.625, 0.2986], ["P", 0.375, 0.875, 0.2986], ["P", 0.625, 0.125, 0.2986], ["P", 0.875, 0.375, 0.2986], ["P", 0.625, 0.625, 0.2986], ["P", 0.875, 0.875, 0.2986], ["In", 0.0, 0.0, 0.256], ["In", 0.25, 0.25, 0.256], ["In", 0.0, 0.5, 0.256], ["In", 0.25, 0.75, 0.256], ["In", 0.5, 0.0, 0.256], ["In", 0.75, 0.25, 0.256], ["In", 0.5, 0.5, 0.256], ["In", 0.75, 0.75, 0.256], ["P", 0.125, 0.375, 0.2133], ["P", 0.375, 0.125, 0.2133], ["P", 0.125, 0.875, 0.2133], ["P", 0.375, 0.625, 0.2133], ["P", 0.625, 0.375, 0.2133], ["P", 0.875, 0.125, 0.2133], ["P", 0.625, 0.875, 0.2133], ["P", 0.875, 0.625, 0.2133], ["In", 0.0, 0.25, 0.1706], ["In", 0.25, 0.0, 0.1706], ["In", 0.0, 0.75, 0.1706], ["In", 0.25, 0.5, 0.1706], ["In", 0.5, 0.25, 0.1706], ["In", 0.75, 0.0, 0.1706], ["In", 0.5, 0.75, 0.1706], ["In", 0.75, 0.5, 0.1706], ["P", 0.125, 0.125, 0.128], ["P", 0.375, 0.375, 0.128], ["P", 0.125, 0.625, 0.128], ["P", 0.375, 0.875, 0.128], ["P", 0.625, 0.125, 0.128], ["P", 0.875, 0.375, 0.128], ["P", 0.625, 0.625, 0.128], ["P", 0.875, 0.875, 0.128], ["In", 0.9961, 0.0043, 0.0849], ["In", 0.255, 0.2486, 0.0866], ["In", 0.9878, 0.5128, 0.0864], ["In", 0.2512, 0.7497, 0.0821], ["In", 0.4999, 0.0002, 0.0854], ["In", 0.755, 0.2465, 0.0857], ["In", 0.5031, 0.4958, 0.08], ["In", 0.7467, 0.7508, 0.0849], ["P", 0.1251, 0.3849, 0.0524], ["P", 0.3783, 0.1234, 0.0402], ["P", 0.1126, 0.8743, 0.04], ["P", 0.3801, 0.6426, 0.0324], ["P", 0.6184, 0.3455, 0.0427], ["P", 0.8946, 0.1452, 0.0408], ["P", 0.6403, 0.8933, 0.0405], ["P", 0.8625, 0.629, 0.0377], ["In", 0.0185, 0.2976, 0.9968], ["In", 0.2128, 0.0363, 0.0051], ["In", 0.9728, 0.7751, 0.9942], ["In", 0.2537, 0.477, 0.004], ["In", 0.5233, 0.1445, 0.9851], ["In", 0.7863, 0.0083, 0.9989], ["In", 0.5139, 0.7935, 0.9931], ["In", 0.7423, 0.4734, 0.0039], ["Si", 0.3061, 0.3956, 0.6099], ["O", 0.133, 0.9853, 0.8709], ["O", 0.9338, 0.0442, 0.8447], ["O", 0.5905, 0.4904, 0.9641], ["Ca", 0.7235, 0.5169, 0.8511], ["O", 0.2834, 0.6519, 0.486], ["O", 0.9811, 0.0734, 0.7554], ["O", 0.5691, 0.6401, 0.5395], ["Ca", 0.4548, 0.7343, 0.4922], ["Si", 0.6676, 0.7671, 0.8157], ["O", 0.3302, 0.1129, 0.7163], ["O", 0.5306, 0.0026, 0.7289], ["Si", 0.5996, 0.6874, 0.6663], ["Ca", 0.5101, 0.9739, 0.6592], ["Si", 0.9647, 0.7397, 0.5842], ["Ca", 0.2512, 0.1464, 0.6471], ["Ca", 0.5452, 0.8036, 0.7383], ["O", 0.9811, 0.5111, 0.8065], ["O", 0.4956, 0.7794, 0.6708], ["Si", 0.0762, 0.746, 0.703], ["O", 0.161, 0.2544, 0.6917], ["Ca", 0.9056, 0.3072, 0.6216], ["O", 0.1033, 0.7295, 0.5831], ["Si", 0.1137, 0.3823, 0.6991], ["O", 0.5173, 0.4244, 0.5148], ["O", 0.1627, 0.758, 0.742], ["O", 0.5445, 0.5653, 0.6789], ["O", 0.5547, 0.3139, 0.7135], ["O", 0.1094, 0.1557, 0.976], ["Ca", 0.8215, 0.8327, 0.6502], ["O", 0.6848, 0.103, 0.9628], ["O", 0.6673, 0.9498, 0.6172], ["Ca", 0.2311, 0.9857, 0.4918], ["Si", 0.2912, 0.7818, 0.7594], ["O", 0.1336, 0.4156, 0.963], ["O", 0.1401, 0.3727, 0.5228], ["Si", 0.9731, 0.6263, 0.8329], ["O", 0.322, 0.1423, 0.9122], ["O", 0.9752, 0.6863, 0.9443], ["O", 0.3392, 0.901, 0.7412], ["O", 0.9221, 0.872, 0.5854], ["O", 0.5692, 0.5785, 0.4661], ["O", 0.216, 0.9914, 0.5558], ["O", 0.0055, 0.4475, 0.5794], ["Ca", 0.4404, 0.6312, 0.8176], ["Ca", 0.9204, 0.5008, 0.5162], ["O", 0.6225, 0.0712, 0.8587], ["Si", 0.8776, 0.1613, 0.7654], ["O", 0.0521, 0.1936, 0.886], ["O", 0.1421, 0.4534, 0.8803], ["Si", 0.0609, 0.0917, 0.8531], ["O", 0.7297, 0.8463, 0.782], ["O", 0.908, 0.2536, 0.7998], ["Ca", 0.2059, 0.8835, 0.6163], ["O", 0.4544, 0.0027, 0.9547], ["Ca", 0.3647, 0.3128, 0.7116], ["Si", 0.4914, 0.3515, 0.5554], ["Ca", 0.1367, 0.554, 0.7595], ["O", 0.4795, 0.2203, 0.5428], ["O", 0.6787, 0.6365, 0.7995], ["Si", 0.5928, 0.9385, 0.5003], ["Ca", 0.5751, 0.9392, 0.9011], ["Ca", 0.5929, 0.3418, 0.6491], ["O", 0.3789, 0.6838, 0.7444], ["O", 0.375, 0.939, 0.887], ["O", 0.9169, 0.6724, 0.6225], ["O", 0.7317, 0.5017, 0.5206], ["Si", 0.3429, 0.0125, 0.9257], ["O", 0.233, 0.9613, 0.9493], ["O", 0.8432, 0.231, 0.7267], ["Ca", 0.0976, 0.5716, 0.6281], ["O", 0.9556, 0.049, 0.5011], ["Si", 0.3434, 0.3857, 0.8052], ["O", 0.3807, 0.3619, 0.4509], ["O", 0.3539, 0.3114, 0.8447], ["O", 0.1018, 0.0349, 0.6362], ["Ca", 0.9999, 0.5097, 0.9275], ["Ca", 0.8227, 0.6849, 0.7518], ["O", 0.2803, 0.3156, 0.7721], ["Ca", 0.8885, 0.4, 0.757], ["O", 0.0666, 0.3777, 0.7438], ["O", 0.3998, 0.4384, 0.9263], ["Si", 0.4818, 0.4007, 0.9619], ["O", 0.9208, 0.3608, 0.4599], ["O", 0.5471, 0.5399, 0.8653], ["O", 0.2819, 0.5231, 0.6231], ["O", 0.871, 0.3864, 0.9686], ["O", 0.0451, 0.5747, 0.475], ["O", 0.7057, 0.9599, 0.5262], ["O", 0.2202, 0.4734, 0.7023], ["O", 0.4557, 0.4495, 0.79], ["O", 0.8155, 0.0237, 0.6658], ["Ca", 0.1155, 0.6998, 0.5151], ["O", 0.0011, 0.6344, 0.7151], ["Ca", 0.5171, 0.354, 0.8773], ["Ca", 0.5285, 0.237, 0.4789], ["Ca", 0.0663, 0.3346, 0.8295], ["O", 0.6142, 0.8297, 0.4718], ["O", 0.8027, 0.1386, 0.5988], ["Ca", 0.2263, 0.3071, 0.9179], ["O", 0.138, 0.1493, 0.8189], ["O", 0.495, 0.8995, 0.5321], ["O", 0.5682, 0.7705, 0.9389], ["O", 0.3645, 0.4014, 0.5661], ["O", 0.7103, 0.7919, 0.8597], ["O", 0.3626, 0.0014, 0.6245], ["Ca", 0.5952, 0.0028, 0.8016], ["Ca", 0.0363, 0.043, 0.575], ["O", 0.699, 0.7321, 0.697], ["O", 0.6597, 0.691, 0.6239], ["O", 0.165, 0.7269, 0.6673], ["O", 0.9203, 0.6894, 0.5425], ["Ca", 0.4732, 0.6155, 0.9151], ["O", 0.5812, 0.3877, 0.5867], ["Ca", 0.8553, 0.5421, 0.6738], ["O", 0.8921, 0.9115, 0.9615], ["O", 0.0101, 0.2331, 0.5617], ["Ca", 0.1611, 0.1779, 0.7542], ["O", 0.0172, 0.4197, 0.6677], ["O", 0.7169, 0.3344, 0.8757], ["Ca", 0.876, 0.8696, 0.5154], ["O", 0.4001, 0.3805, 0.9987], ["O", 0.375, 0.3165, 0.64], ["Ca", 0.591, 0.4823, 0.739], ["O", 0.3063, 0.632, 0.876], ["O", 0.108, 0.8514, 0.4765], ["Si", 0.6048, 0.5381, 0.5099], ["Ca", 0.6213, 0.8132, 0.574], ["Ca", 0.0545, 0.0313, 0.9316], ["O", 0.1864, 0.3245, 0.5995], ["Ca", 0.3242, 0.112, 0.845], ["Ca", 0.6651, 0.1603, 0.7171], ["Ca", 0.2333, 0.8207, 0.8638], ["O", 0.6313, 0.1433, 0.652], ["O", 0.8609, 0.8562, 0.4529], ["Si", 0.7315, 0.068, 0.6312], ["O", 0.5405, 0.0426, 0.4745], ["O", 0.1908, 0.1517, 0.464], ["O", 0.2512, 0.4976, 0.8163], ["O", 0.7638, 0.093, 0.7802], ["Ca", 0.7776, 0.1704, 0.8458], ["O", 0.9365, 0.7342, 0.8074], ["O", 0.1066, 0.6505, 0.8479], ["Ca", 0.989, 0.0369, 0.6879], ["O", 0.8946, 0.6024, 0.8712], ["O", 0.7697, 0.4209, 0.6354], ["O", 0.5354, 0.806, 0.8092], ["Ca", 0.7065, 0.5322, 0.5882], ["O", 0.9864, 0.8486, 0.6978], ["Ca", 0.8343, 0.7609, 0.9088], ["Ca", 0.04, 0.2259, 0.4905], ["Ca", 0.7308, 0.2797, 0.937], ["Si", 0.2062, 0.5557, 0.8582], ["Si", 0.0895, 0.3464, 0.5651], ["Ca", 0.3426, 0.6212, 0.6785], ["Ca", 0.3966, 0.048, 0.5646], ["Ca", 0.9017, 0.9244, 0.7956], ["O", 0.7117, 0.2284, 0.4839], ["Si", 0.3995, 0.0277, 0.7442], ["O", 0.4087, 0.0655, 0.7887], ["O", 0.7729, 0.515, 0.7312], ["O", 0.3582, 0.875, 0.4542], ["O", 0.2852, 0.777, 0.8053], ["Ca", 0.7883, 0.1337, 0.5314], ["O", 0.5382, 0.2808, 0.9463], ["Ca", 0.2946, 0.4625, 0.5005]]}, "definitions": "The barrier for holes is the channel's valence edge less the insulator's, and that for electrons is the insulator's conduction edge less the channel's. By our own rule, the glass's valence edge passes over one filled level for every 20 anions, which in oxides usually puts it 0.2 to 0.7 eV under the highest, and with nitrogen can put it further. Its conduction edge passes over up to as many empty levels that are spread over fewer than ten atoms.", "run_times": ["r²SCAN and HSE06 on the channel's crystal in our DFT code (8 atoms): 28 s on 16 vCPUs (AMD EPYC).", "melt, quench and vibrations of the glass with PET-MAD, 6 runs (115 atoms): 1,193 to 2,113 s each on 4 vCPUs (Intel Xeon).", "r²SCAN relaxation of the glass in our DFT code, 6 runs (115 atoms): 186 to 749 s each on 16 vCPUs (AMD EPYC).", "levels of the glass in our DFT code, once with HSE06 and twice with dielectric-dependent PBE0, 6 runs (115 atoms): 310 to 515 s each on 16 vCPUs (AMD EPYC).", "melt and quench of the insulator on the channel with PET-MAD, 10 runs (254 atoms): 796 to 2,909 s each on 16 vCPUs (AMD EPYC, Intel Xeon).", "r²SCAN relaxation of the stack in our DFT code, 10 runs (254 atoms): 269 to 542 s each on 16 vCPUs (AMD EPYC, Intel Xeon)."]}